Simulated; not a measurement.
{"property": "formation energy and charge levels of a defect in a 2D semiconductor or insulator", "host": "monolayer MoS₂ (2H)", "formula": "MoS2", "defect": "Ga on a site of S", "symbol": "Ga_S", "series": ["Atoms on a site of S, in monolayer MoS₂, with what is put in changing", "Monolayers with Ga on the site of an anion, with the host changing"], "method": "Plane-wave PAW DFT in our DFT code, on a free-standing monolayer that repeats only in its plane, with no symmetry and no vibrations. r²SCAN+rVV10 made 77 rough relaxations in a cell of 48 sites at one k-point, from different sites, remade bonds, random moves and net spins, and from the lowest neutral shapes among 120 relaxations in the learned potential PET-MAD and in another. r²SCAN+rVV10 relaxed the lowest few at each charge in the main cell of 108 sites at Γ, and HSE06, which has no dispersion here, relaxed the lowest few of those, and each charge's shape at the next. r²SCAN+rVV10 also tried HSE06's lowest. rev-vdW-DF2 relaxed only r²SCAN+rVV10's lowest, or failing that HSE06's. Each of these three functionals has its own lattice, which is held. Forces were brought under 0.025 eV/Å. The charges from −2 to +2 were tried. The screened hybrid is a single point on HSE06's structure. It is r²SCAN with a share of exact exchange that follows the sheet's calculated screening, from 6% at short range to 100% at long range. Spin–orbit coupling is only in the values that name it, which are single points with any moment along the normal. Each listed charge's lowest state in the main cell was tested by our DFT code's search for lower electronic states. A charged cell is corrected to a lone defect by our own form of the dielectric-slab correction (after Komsa and others, Phys. Rev. X 4, 031044), with r²SCAN+rVV10's static polarisabilities and the far atoms' potentials. The large cell has 243 sites.", "lab_check_and_known_error": "This kind missed its lab check for levels, sites and ionisation energies, and passed it for the type of doping. The levels were measured by tunnelling in Mo and W dichalcogenides on substrates, while these sheets are free, and are themselves uncertain by 0.1 to 0.35 eV. With spin–orbit shifts added, HSE06's one-electron levels missed 21 measured depths by 0.30 eV on average (14% of the gap, against a mark of 10%), mostly by being shallower, and ordered 87% of clearly different pairs rightly. Its charge transition levels missed 12 by 0.29 eV (15%), the screened hybrid's by 0.27 (14%), and both ordered only 55% rightly. HSE06 had the measured type of doping in 24 of 26 cases, and the site, shape or spin in 10 of 14, some of them measured on thicker crystals, and two hosts' ionisation energies missed by 3% on average. Before doubtful measurements were set aside those were 25 of 29, 10 of 15 and, for three hosts, 6%. No formation energy was checked against a measurement. In r²SCAN+rVV10, and mostly in Mo and W dichalcogenides, a cell about twice as large moved formation energies and levels by 0.02 eV on average (under 1% of the mean energy or gap), though a shallow carrier's can move by 0.2. In that functional VASP repeated 49 formation energies to 0.02 eV on average (0.7% of their mean size), and 99 levels to under 0.01 eV (0.3% of the gap). In 59 cases from across this kind, a search with three times the starts found an HSE06 state that was over 0.1 eV lower (4% of a typical gap) at 10 of 195 charges, by up to 0.85 eV, though at none in a Mo or W dichalcogenide.", "definitions": "A defect counts as named while its guests stay near their sites and no other atom leaves its own by most of a bond. Other defects of the same atoms, such as swaps, weren't searched in full. Charge transition levels are thermodynamic, between the lowest shapes and spins found at each charge, and include the weakly screened energy of charging a sheet in vacuum. Of the band gaps, only the screened hybrid's and G₀W₀'s have that energy too, so a level just beyond another method's edge (a negative depth) can be inside a free sheet's gap. The screened hybrid's depths can be a few tenths of an eV too large, as its gap is mostly wider than G₀W₀'s and lacks spin–orbit coupling. A substrate or a dielectric would narrow the gap, and make donors and acceptors shallower. A carrier spreads over the cell if its mean weight on the outer half of the atoms is over 60% of that on all. A charge that is only such a carrier isn't counted, and a method that doesn't hold a charge has no value for its levels. A defect that is positive at mid-gap acts as a donor, and one that is negative as an acceptor, while a neutral one may still be a deep trap. There two charges are given where a level lies within 0.1 eV, and a neutral defect's spread carrier counts as given up. The screening length is 2π times the in-plane polarisability. One-electron levels are Kohn–Sham eigenvalues above that method's valence band, aligned by the far atoms with no charge correction. They're among the ten bands on either side of the last filled one, less those that spread over the cell. Without spin or spin–orbit coupling each holds two electrons. HSE06's solid reservoirs have r²SCAN+rVV10's cells, which are scaled to its own minimum unless they hold layers, chains or molecules. In a limit that is rich in one of the host's elements, the monolayer sets the other's, and no further compound is considered. A method in which the monolayer is unstable against its elements has no such limits. Heights count from the bent sheet, and nearest atoms are in Å from the defect's middle, with z along the normal. Moments are Hirshfeld's. A small v is a vacancy.", "notes": ["At the charge +2, r²SCAN+rVV10 didn't hold a further hole at the defect.", "In HSE06 the level to the charge -2 lies well inside the conduction band, and isn't listed."], "host_values": {"lattice_constants_Å": {"HSE06": [3.15], "r²SCAN+rVV10": [3.172], "rev-vdW-DF2": [3.17]}, "bonds_in_HSE06_Å": {"Mo–S": [2.39]}, "band_gap_eV": {"HSE06": 2.22, "screened hybrid": 2.75, "r²SCAN+rVV10": 1.77, "rev-vdW-DF2": 1.73, "r²SCAN+rVV10 with spin–orbit coupling": 1.73, "G₀W₀ from r²SCAN, on HSE06's structure": 2.49}, "valence_band_from_the_vacuum_eV": {"HSE06": -6.38, "screened hybrid": -6.66, "r²SCAN+rVV10": -6.16, "rev-vdW-DF2": -6.16, "r²SCAN+rVV10 with spin–orbit coupling": -6.12}, "static_screening_length_in_r²SCAN+rVV10_Å": 42.2, "formation_energy_eV_per_formula_unit": {"HSE06": -2.92, "r²SCAN+rVV10": -2.78, "rev-vdW-DF2": -2.68}}, "formation_energy_when_neutral_eV": {"from solid Ga (Cmce) and α-S": {"HSE06": 3.23, "r²SCAN+rVV10": 3.45, "rev-vdW-DF2": 3.06, "r²SCAN+rVV10 in the large cell": 3.44}, "on the two limits": "They are lower bounds, since a guest's own compounds with the host's elements may form first, which can raise them by several eV.", "Mo-rich, with Ga from solid Ga (Cmce)": {"HSE06": 1.77, "r²SCAN+rVV10": 2.06, "rev-vdW-DF2": 1.72}, "S-rich, with Ga from solid Ga (Cmce)": {"HSE06": 3.23, "r²SCAN+rVV10": 3.45, "rev-vdW-DF2": 3.06}}, "charge_with_the_Fermi_level_at_mid_gap": {"HSE06": "0", "screened hybrid": "0", "r²SCAN+rVV10": "0", "rev-vdW-DF2": "0"}, "charges_stable_within_the_gap": {"HSE06": [1, 0, -1], "screened hybrid": [1, 0, -1]}, "charge_transition_levels": [{"transition": "(+1/0)", "from_the_vacuum_eV": {"HSE06": -5.68, "screened hybrid": -5.69, "r²SCAN+rVV10": -5.7, "rev-vdW-DF2": -5.64, "r²SCAN+rVV10 with spin–orbit coupling": -5.7, "r²SCAN+rVV10 in the large cell": -5.69}, "above_the_valence_band_eV": {"HSE06": 0.69, "screened hybrid": 0.97, "r²SCAN+rVV10": 0.46, "rev-vdW-DF2": 0.52, "r²SCAN+rVV10 with spin–orbit coupling": 0.43, "r²SCAN+rVV10 in the large cell": 0.47}, "below_the_conduction_band_eV": {"HSE06": 1.53, "screened hybrid": 1.79, "r²SCAN+rVV10": 1.31, "rev-vdW-DF2": 1.21, "r²SCAN+rVV10 with spin–orbit coupling": 1.3, "r²SCAN+rVV10 in the large cell": 1.3}}, {"transition": "(0/-1)", "from_the_vacuum_eV": {"HSE06": -4.71, "screened hybrid": -4.71, "r²SCAN+rVV10": -4.73, "rev-vdW-DF2": -4.68, "r²SCAN+rVV10 with spin–orbit coupling": -4.73, "r²SCAN+rVV10 in the large cell": -4.73}, "above_the_valence_band_eV": {"HSE06": 1.66, "screened hybrid": 1.95, "r²SCAN+rVV10": 1.43, "rev-vdW-DF2": 1.48, "r²SCAN+rVV10 with spin–orbit coupling": 1.39, "r²SCAN+rVV10 in the large cell": 1.43}, "below_the_conduction_band_eV": {"HSE06": 0.56, "screened hybrid": 0.8, "r²SCAN+rVV10": 0.34, "rev-vdW-DF2": 0.25, "r²SCAN+rVV10 with spin–orbit coupling": 0.34, "r²SCAN+rVV10 in the large cell": 0.34}}], "agreement_of_the_methods": "HSE06, r²SCAN+rVV10 and rev-vdW-DF2 agree on the sign of the formation energy from the elements, and span 0.39 eV, or 11% of the largest. HSE06, screened hybrid, r²SCAN+rVV10 and rev-vdW-DF2 agree on its charge at mid-gap. From the vacuum, the 4 functionals' (+1/0) levels span 0.06 eV, or 3% of HSE06's gap. From the vacuum, the 4 functionals' (0/-1) levels span 0.05 eV, or 2% of HSE06's gap.", "states": [{"charge": 1, "method": "HSE06", "net_spin_μB": 0, "structure": "One Ga lies 1.39 Å outwards and 0.48 Å sideways from a site of S, with 2 S at 3.00 Å and 2 Mo at 3.38 Å. From it, that site's other neighbours are 1 Mo at 3.73 Å.", "Bader_charges_e": ["Ga +0.61"], "one_electron_levels_in_the_gap_eV": {"HSE06": ["1.51 (×2): empty, 68% on Mo, 29% on S"], "r²SCAN+rVV10 with spin–orbit coupling": ["0.95 (×2): empty", "1.00 (×2): empty"]}, "charge_correction_eV": 0.84, "nearest_atoms": ["Ga 0.21 -0.12 2.87", "Mo -1.74 1.00 -0.10", "Mo -0.21 -1.65 -0.12", "Mo 1.32 0.99 -0.12", "S 2.85 0.11 1.49", "S 1.33 -2.53 1.49", "S 1.31 2.76 1.48", "S -1.74 -2.53 1.48", "S -1.74 2.77 1.49", "S -3.27 0.11 1.49", "S -0.21 0.12 -1.68"], "next_states_found": [{"higher_by_eV": {"HSE06": 0.0}, "net_spin_μB": 0, "structure": "One Ga lies 1.40 Å outwards and 0.52 Å sideways from a site of S, with 1 Mo at 3.26 Å. From it, that site's other neighbours are 2 Mo at 3.64 Å."}]}, {"charge": 0, "method": "HSE06", "net_spin_μB": 1, "structure": "One Ga lies 1.11 Å outwards and 0.16 Å sideways from a site of S, with 3 Mo at 3.24 (×2) and 3.29 Å.", "largest_moments_μB": ["Mo 0.52", "Mo 0.51", "Mo -0.19", "Mo -0.06"], "Bader_charges_e": ["Ga +0.50"], "one_electron_levels_in_the_gap_eV": {"HSE06": ["0.65: up, filled, 66% on Mo, 30% on S", "1.73: up, empty, 67% on Mo, 27% on S, 7% on Ga", "1.77: down, empty, 65% on Mo, 27% on S, 8% on Ga", "1.93: down, empty, 63% on Mo, 29% on S, 7% on Ga"], "r²SCAN+rVV10 with spin–orbit coupling": ["0.02: filled", "0.65: filled", "1.19: empty", "1.23: empty", "1.35: empty"]}, "nearest_atoms": ["Ga 0.01 0.08 2.59", "Mo -0.01 -1.82 -0.10", "Mo 1.58 0.79 -0.14", "Mo -1.59 0.79 -0.14", "S -1.55 -2.71 1.49", "S 1.54 -2.71 1.49", "S 1.53 2.56 1.47", "S -1.55 2.56 1.47", "S 3.09 -0.09 1.49", "S -3.10 -0.09 1.49", "S -0.01 -0.07 -1.68"], "next_states_found": [{"higher_by_eV": {"HSE06": 0.09}, "net_spin_μB": 3, "structure": "One Ga lies 0.49 Å outwards from a site of S, with 3 Mo at 2.78 Å."}]}, {"charge": -1, "method": "HSE06", "net_spin_μB": 2, "structure": "One Ga lies 0.92 Å outwards from a site of S, with 3 Mo at 3.11 Å.", "largest_moments_μB": ["Mo 0.59", "Mo 0.58", "Mo 0.58", "Mo -0.06", "Mo -0.06", "Mo -0.06", "Ga 0.05"], "Bader_charges_e": ["Ga +0.38"], "one_electron_levels_in_the_gap_eV": {"HSE06": ["0.24: up, filled, 44% on Mo, 33% on Ga, 24% on S", "0.85 (×2): up, filled, 66% on Mo, 28% on S, 5% on Ga", "0.05: down, filled, 58% on Mo, 41% on S", "0.65: down, filled, 43% on Mo, 42% on Ga, 16% on S", "2.16 (×2): down, empty, 65% on Mo, 27% on S, 8% on Ga"], "r²SCAN+rVV10 with spin–orbit coupling": ["0.06: filled", "0.30: filled", "0.63: filled", "0.85: filled", "0.89: filled", "1.60 (×2): empty"]}, "charge_correction_eV": 0.77, "nearest_atoms": ["Ga 0.00 0.00 2.41", "Mo 0.00 -1.81 -0.13", "Mo 1.56 0.90 -0.13", "Mo -1.57 0.91 -0.13", "S 1.54 -2.66 1.49", "S 3.08 0.00 1.49", "S 1.53 2.67 1.49", "S -3.08 0.00 1.49", "S -1.54 -2.66 1.49", "S -1.54 2.67 1.49", "S 0.00 0.00 -1.65"], "next_states_found": [{"higher_by_eV": {"HSE06": 0.12}, "net_spin_μB": 0, "structure": "One Ga lies on a site of S, with 3 Mo at 2.48 Å."}, {"higher_by_eV": {"HSE06": 0.14}, "net_spin_μB": 0, "structure": "One Ga lies 0.91 Å outwards and 0.20 Å sideways from a site of S, with 3 Mo at 3.00 and 3.16 (×2) Å. Its moments are opposed (a broken-symmetry state), so this isn't a true gap between multiplets."}]}], "lowest_neutral_shapes_of_the_search": [{"method": "r²SCAN+rVV10, roughly, in the small cell", "above_the_lowest_eV": 0.0, "net_spin_μB": 1, "structure": "One Ga lies 1.04 Å outwards and 0.17 Å sideways from a site of S, with 3 Mo at 3.19 (×2) and 3.26 Å."}, {"method": "r²SCAN+rVV10, roughly, in the small cell", "above_the_lowest_eV": 0.05, "net_spin_μB": 3, "structure": "One Ga lies 0.45 Å outwards from a site of S, with 3 Mo at 2.76 Å."}], "run_times": ["r²SCAN+rVV10 single point in our DFT code (48 atoms): 16 s on 4 vCPUs (AMD EPYC).", "r²SCAN+rVV10 rough relaxations of the search, up to eight in turn, in our DFT code, 21 runs (48 atoms): 43 to 3,680 s each on 4 vCPUs (AMD EPYC, Intel Xeon).", "relaxations with a learned potential, and not DFT (48 atoms): 4 s on one shared H100.", "relaxations with the learned potential PET-MAD, and not DFT (48 atoms): 118 s on 16 vCPUs (AMD EPYC).", "r²SCAN+rVV10 single point in our DFT code, 6 runs (108 atoms): 25 to 97 s each on 16 vCPUs (AMD EPYC, Intel Xeon).", "r²SCAN+rVV10 relaxation in our DFT code, 13 runs (108 atoms): 48 to 1,072 s each on 16 vCPUs (AMD EPYC, Intel Xeon).", "HSE06 single point in our DFT code (108 atoms): 13 s on one H200.", "HSE06 relaxation in our DFT code, 15 runs (108 atoms): 10 to 26 s each on one H200.", "HSE06 search for a lower electronic state in our DFT code, 4 runs (108 atoms): 28 to 37 s each on one H200.", "HSE06 search for a lower electronic state in our DFT code, 2 runs (108 atoms): 821 to 900 s each on 16 vCPUs (AMD EPYC).", "r²SCAN+rVV10 search for a lower electronic state in our DFT code, 7 runs (108 atoms): 201 to 459 s each on 16 vCPUs (AMD EPYC, AMD EPYC 9755, Intel Xeon).", "screened hybrid single point in our DFT code (108 atoms): 22 s on one H200.", "screened hybrid single point with a search for a lower electronic state in our DFT code, 4 runs (108 atoms): 27 to 68 s each on one H200.", "rev-vdW-DF2 single point in our DFT code (108 atoms): 21 s on 16 vCPUs (AMD EPYC).", "rev-vdW-DF2 relaxation with a search for a lower electronic state in our DFT code, 4 runs (108 atoms): 41 to 167 s each on 16 vCPUs (AMD EPYC, Intel Xeon).", "r²SCAN+rVV10 spin–orbit single point in our DFT code (108 atoms): 10 s on one H200.", "r²SCAN+rVV10 spin–orbit single point with a search for a lower electronic state in our DFT code, 4 runs (108 atoms): 14 to 30 s each on one H200.", "r²SCAN+rVV10 single point in our DFT code (243 atoms): 14 s on one H200.", "r²SCAN+rVV10 relaxation in our DFT code, 4 runs (243 atoms): 13 to 18 s each on one H200.", "HSE06 search for a lower electronic state in our DFT code (108 atoms): 46 s on one H100."]}